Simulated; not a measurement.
{"formula": "GaAsO4", "space_group": "P3_121", "property": "surface energy and band edges", "of": {"face": "(0 1 -1 2)", "termination": "O, with O at 0.73 Å beneath it as cut"}, "method": {"name": "r²SCAN on a slab, with HSE06 for the band edges that are marked so", "program": "dft", "known_error": "In our tests on ten faces, ionisation energies were on average 0.4 eV off in HSE06 and 0.8 in r²SCAN, and up to 1.1 and 1.7 too low (MgO), and seven faces' affinities 0.3 and 0.4 eV off on average, and up to 0.9 and 1.2; the surface energy is untested."}, "notes": ["The band edges are the crystal's own, and leave out the face's states in the gap.", "The cut isn't flat, but goes round some atoms.", "The cut breaks 5.6 Ga–O (1.83 to 1.84 Å) bonds per nm², for the two new faces together.", "The slab is bare and stoichiometric. A learned potential (PET-OMat) chose its cut and starting positions, from which r²SCAN relaxed it, with its middle held. A reconstruction may have been missed.", "The remaining notes are on the crystal's structure and ground state.", "The gap in r²SCAN is typically 20 to 30% too narrow, by our tests."], "caution": "Some of these results are doubtful; see the notes after them.", "values": {"surface_energy_J_per_m2": 0.71, "ionisation_energy_eV": 8.71, "electron_affinity_eV": 4.58, "ionisation_energy_hse06_eV": 9.6, "electron_affinity_hse06_eV": 4.19, "gap_at_face_eV": 3.72, "filled_surface_states_above_valence_top_eV": 0.41, "tensile_surface_stress_averaged_over_directions_N_per_m": -0.4, "outer_atoms_move_out_from_slab_middle_A": {"O": -0.9}}, "structure": {"cell": {"a": 4.999, "c": 11.439}, "sites": [["Ga", "3a", 0.451, 0, "1/3"], ["As", "3b", 0.4491, 0, "5/6"], ["O", "6c", 0.0801, 0.6825, 0.2836], ["O", "6c", 0.1014, 0.7044, 0.7949]], "relaxed_in": "r²SCAN", "starting_structure": "a measured one from the Crystallography Open Database", "slab": {"atoms": 90, "thickness_A": 17.3, "surface_cell": {"a": 5.0, "b": 14.35, "gamma": 90.0}}}, "ground_state": {"method": "r²SCAN", "program": "dft", "energy_above_hull_meV_per_atom": 0, "magnetic_order": "none"}, "notes_on_the_results": {"notes": ["Relaxing moves O atoms by up to 1.7 Å, so the values are of a face that has rearranged, and may no longer end as it was cut."]}, "run_times": {"this_property": ["The learned potential PET-OMat, first guess at the structure, which DFT may not use (18 atoms): 12 s on 4 vCPUs (Intel Xeon).", "The learned potential PET-OMat, screening and relaxations of candidate slabs, 4 runs: from 4.9 min (at most 128 atoms, 1 face) to 15 min (at most 128 atoms, 12 faces) on 16 vCPUs, summing to 31 min.", "r²SCAN relaxation in a fixed cell (54 atoms, 8 k-points, cell with vacuum, 5 steps): 96 s on 4 vCPUs (Intel Xeon 6975P-C).", "r²SCAN relaxation in a fixed cell, 4 runs (cell with vacuum): from 65 s (54 atoms, 8 k-points, 9 steps) to 3.4 min (180 atoms, 4 k-points, 6 steps) on 16 vCPUs (AMD EPYC), summing to 7.4 min.", "r²SCAN single point, 5 runs: from 26 s (18 atoms, 60 k-points) to 1.7 min (54 atoms, 10 k-points, cell with vacuum) on 4 vCPUs, summing to 4.0 min.", "r²SCAN single point, 7 runs: from 27 s (54 atoms, 10 k-points, cell with vacuum) to 25 min (180 atoms, 30 k-points, cell with vacuum) on 16 vCPUs (AMD EPYC), summing to 39 min.", "r²SCAN single point (108 atoms, 6 k-points, cell with vacuum): 5 s on one H100 GPU.", "r²SCAN single point with band energies, 2 runs (cell with vacuum): 2.3 min (90 atoms, 10 k-points, bands at 18 k-points) and 6.8 min (180 atoms, 6 k-points, bands at 14 k-points) on 16 vCPUs (AMD EPYC).", "r²SCAN single point with band energies (18 atoms, 36 k-points, bands at 1 k-point): 14 s on 4 vCPUs (AMD EPYC).", "HSE06 single point (18 atoms, 36 k-points): 32 s on 16 vCPUs (AMD EPYC).", "HSE06 single point, 2 runs (cell with vacuum): 11 min (54 atoms, 3 k-points) and 80 min (108 atoms, 2 k-points) on 16 vCPUs (AMD EPYC).", "Together these used 48 vCPU-hours and 5 s of an H100.", "These runs were for 3 cuts of its faces together."]}}